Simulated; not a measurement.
{"material": "amorphous Hf₇₉Ti₂₁ oxide", "nominal_atomic_percent": {"Hf": 26.33, "O": 66.67, "Ti": 7.0}, "how_its_cells_were_made": "The learned potential PET-MAD-S 1.6 cooled 6 melts of about 100 atoms (starting temperature 4100 to 4400 K) at 91 to 97 K/ps, with its pressure corrected to DFT's, to 45% of their starting temperature, and then to 300 K in a few ps. VASP, in r²SCAN+rVV10 without spin, then relaxed each glass's atoms and volume at 0 K. Springs kept the hot anions from pairing. So fast a quench leaves more disorder than a real glass has, and the composition may really crystallise or unmix.", "cells": 6, "density": {"method": "The volume that VASP's r²SCAN+rVV10 gave after the learned potential's quench.", "known_error": "It was 4% from the measured density (root mean square) in 45 oxide glasses and dense films.", "g_per_cm3": 8.38}, "thermal_conductivity": {"method": "Calculated by the harmonic theory of Allen and Feldman, in r²SCAN+rVV10 without spin, by our plane-wave PAW DFT code. That relaxed each cell's atoms again at its volume, to 0.003 eV/Å, and found its force constants by perturbation theory, at 500 eV and Γ. They were interpolated to 4×4×4 wavevectors, with the long-ranged forces of the Born charges. A mode's diffusivity sums its couplings to the others by the heat flux, and we gave that sum's delta function a Gaussian's standard deviation of 1.1 to 1.2 meV, which is four spacings of the lower half of the modes. The modes have Bose–Einstein statistics, and the structure is frozen at every temperature. Anharmonicity, the long free paths of sound waves, any electrons' heat and a film's interfaces are left out.", "known_error": "It usually reads low, and it failed its check on films. For about 55 bulk oxide glasses at room temperature, it gave a median 0.8 of the measured value, and 0.65 to 1.1 for eight in ten. About a quarter of those were measured as diffusivities, which we multiplied by our own heat capacities. For 19 oxide and nitride films the median was 0.8 too, but that range was 0.5 to 1.6, and it predicted the changes between one laboratory's films no better than assuming none. In–Zn and In–Ga–Zn oxides read 0.45 to 0.75, and no oxide of Hf or Zr could be checked. Other temperatures are nearly unchecked, and the cold values can be much lower still, as Si₃N₄'s was at 100 K.", "numerical_tests": "In tests on three to fourteen oxide cells each, other k-points, a higher cutoff or HSE06 moved the value at 300 K by under 2%. Twice the atoms moved Al₂O₃'s by 2%, and SiO₂'s by −1 ± 8%. VASP's force constants, with our own sum, agreed within 3% in two cells.", "cautions": ["Some of these results are doubtful; see the notes after them."], "at_300_k_w_per_m_k": 0.852, "its_standard_error_over_the_cells": 0.01, "by_cell_at_300_k_w_per_m_k": {"1": 0.815, "2": 0.888, "3": 0.873, "4": 0.813, "5": 0.884, "6": 0.837}, "thermal_diffusivity_at_300_k_mm2_per_s": 0.331, "by_temperature_w_per_m_k": {"100 K": 0.399, "150 K": 0.563, "200 K": 0.69, "250 K": 0.784, "300 K": 0.852, "400 K": 0.938, "500 K": 0.986, "600 K": 1.02}, "notes_on_the_results": {"cautions": ["In cell 2, the Bragg reflections are near or over our limit for a glass, so there may be some crystalline order."]}}, "minimum_thermal_conductivity": {"method": "Cahill and Pohl's formula, for comparison, with the speeds of sound from Voigt's averages of VASP's r²SCAN+rVV10 elastic constants. For those a learned potential proposed how the ions follow a strain.", "known_error": "For about 75 oxides and nitrides, the value at 300 K was a median 1.0 times the measured one, and 0.7 to 1.6 for eight in ten. Such cells' Young's moduli average about a fifth under the measured ones, so the speeds are probably a tenth low.", "longitudinal_and_transverse_speeds_km_per_s": [5.04, 2.63], "at_300_k_w_per_m_k": 0.97, "at_high_temperature_w_per_m_k": 1.1}, "thermodynamics": {"method": "Our harmonic sums over the same r²SCAN+rVV10 modes of our DFT code, at constant volume.", "known_error": "They weren't checked against measurements. They leave out anharmonicity, expansion, the glass transition and the configurational entropy.", "heat_capacity_j_per_g_k": {"100 K": 0.125, "150 K": 0.189, "200 K": 0.24, "250 K": 0.279, "300 K": 0.307, "400 K": 0.343, "500 K": 0.364, "600 K": 0.376}, "vibrational_entropy_at_300_k_j_per_k_and_mole_of_atoms": 19.6, "zero_point_energy_mev_per_atom": 69.2}, "vibrations": {"method": "Our sums over the same harmonic r²SCAN+rVV10 modes and Allen–Feldman diffusivities of our DFT code, with the cells pooled. A participation ratio is 1 where all atoms share a mode's energy equally.", "known_error": "They weren't checked against measurements. In four cells of various glasses, VASP's wavenumbers agreed within about 5 cm⁻¹ (root mean square). So small a cell describes the lowest band poorly, and overstates a localised mode's participation ratio.", "columns": ["per cent of the modes", "their mean diffusivity in mm²/s", "per cent of the conductivity at 300 K", "their mean participation ratio at Γ", "per cent of the infrared intensity at Γ, by the Born charges of every cell"], "by_wavenumber_per_cm": {"0 to 50": [1.6, 0.825, 5.2, 0.18, 0.1], "50 to 100": [7.8, 0.462, 14.3, 0.23, 0.7], "100 to 150": [9.6, 0.373, 14.1, 0.25, 1.5], "150 to 200": [8.3, 0.318, 10.0, 0.32, 3.1], "200 to 250": [8.1, 0.269, 8.0, 0.38, 6.5], "250 to 300": [7.4, 0.278, 7.1, 0.37, 10.7], "300 to 350": [7.1, 0.299, 7.0, 0.37, 12.0], "350 to 400": [6.9, 0.312, 6.6, 0.37, 12.7], "400 to 450": [7.1, 0.314, 6.4, 0.35, 11.9], "450 to 500": [7.1, 0.311, 5.9, 0.35, 11.9], "500 to 550": [6.6, 0.286, 4.6, 0.32, 7.8], "550 to 600": [5.6, 0.294, 3.6, 0.29, 6.4], "600 to 650": [4.6, 0.278, 2.6, 0.3, 5.6], "650 to 700": [3.1, 0.274, 1.5, 0.29, 2.6], "700 to 750": [3.3, 0.311, 1.6, 0.27, 2.2], "750 to 800": [3.2, 0.235, 1.1, 0.2, 1.5], "800 to 850": [1.9, 0.145, 0.3, 0.13, 1.3], "850 to 900": [0.7, 0.081, 0.1, 0.04, 1.2], "900 to 950": [0.2, 0.076, 0.0, 0.02, 0.3]}}, "dielectric_response": {"method": "Perturbation theory in r²SCAN+rVV10 by our DFT code, on a shifted 2×2×2 mesh, with the ions' part from the harmonic modes at Γ. One soft mode can dominate that part in a cell, so these are medians over every cell.", "known_error": "These weren't themselves checked against measurements. In 356 oxide cells both constants were a median 2% above those of a method in VASP, whose static constant erred by about 25% against measured oxides. That one was 1.6 to 1.8 times too high for five of nine films with much La or Zr, and only 0.4 to 0.6 of the four highest measured constants, those of Nb₂O₅, SrTa₂O₆, LaLuO₃ and a bismuth borate.", "electronic_dielectric_constant": 4.59, "static_dielectric_constant": 21.2, "mean_born_charges_e": {"Hf": 5.12, "O": -2.53, "Ti": 4.82}}, "run_times": ["r²SCAN+rVV10 relaxation, perturbation theory with a field and Allen–Feldman sums in our DFT code, 6 runs (99 to 102 atoms): 699 to 876 s each on 16 vCPUs (AMD EPYC)."]}